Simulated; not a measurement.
{"formula": "BaCo(SeO3)2", "space_group": "Pnma", "property": "phonon spectrum", "method": {"name": "harmonic phonons by finite displacements in r²SCAN+U", "program": "The DFT code for the forces and phonopy 4.13 for the interpolation, with our own scripts for the force constants and sums", "known_error": "In our tests of r²SCAN on magnetic insulators, mostly with a U, the highest optical frequency at Γ, without any longitudinal shift, was typically 1% from the measured one and at worst 35% (17 crystals), and the entropy, which lacks the spins' part, up to 22% too low (4)."}, "notes": ["The force constants are from frozen waves at 8 distinct wavevectors, on a superlattice that is at least 10 Å across.", "Its magnetic state has less symmetry than its space group, as has any distortion that comes with it, which can split modes, and where it makes two kinds of one named point, the softer is listed.", "The LO–TO splitting is from Born charges and ε∞ found by perturbation theory with PBEsol+U, on the crystal as relaxed in PBEsol+U, with a U of 3.32 eV on Co, so the longitudinal modes and the highest frequency are less sure than the rest.", "The optical frequencies at Γ are without the shift of the longitudinal modes.", "The sums over the modes are given whether or not the crystal survives to each temperature, and leave out anharmonicity, thermal expansion and the spins' part.", "An instability between the calculated wavevectors could be missed, as could a weak one to a uniform strain.", "The Debye temperature is that of a Debye spectrum with the same mean frequency, and can lie far from the usual one, which rests on the sound waves.", "The dispersion's lines are in the reciprocal axes of the conventional cell, and run from Γ up to the wave that doubles the primitive cell. A point with * is interpolated, which is least sure for the lowest branches, and can make a real mode imaginary. At ζ = 0 the longitudinal modes have their shift for that direction. Only the lowest and the highest modes are listed, and … stands for the rest.", "Wavevectors q are in the reciprocal axes of the conventional cell.", "The remaining notes are on the crystal's structure and ground state.", "In our tests on oxides, the gap in r²SCAN with a U missed measured ones by 0.5 eV on average, and was about as often too wide as too narrow.", "r²SCAN+U can choose the wrong magnetic order, or give one to a crystal that really has none."], "caution": "Some of these results are doubtful; see the notes after them.", "values": {"has_imaginary_modes": false, "highest_frequency_cm-1": 826, "optical_frequencies_at_gamma_cm-1": [37, 47, 48, 57, 61, 62, 63, 69, 78, 79, 83, 86, 86, 90, 93, 94, 99, 100, 102, 102, 108, 109, 110, 110, 115, 116, 119, 119, 124, 133, 135, 135, 140, 144, 148, 158, 159, 161, 161, 164, 167, 171, 171, 184, 187, 193, 196, 198, 206, 210, 214, 215, 215, 216, 220, 220, 222, 243, 249, 251, 255, 256, 270, 280, 284, 291, 328, 335, 337, 354, 357, 357, 361, 366, 366, 375, 380, 391, 395, 400, 400, 404, 406, 406, 407, 484, 485, 491, 494, 501, 502, 510, 517, 678, 678, 690, 691, 693, 697, 704, 706, 712, 716, 717, 740, 755, 762, 770, 771, 792, 798, 800, 806, 806, 817, 818, 820], "highest_longitudinal_frequency_at_gamma_cm-1": 826, "frequencies_at_zone_boundary_cm-1": {"q = (1/2, 0, 0)": [27, 27, 27, 27, 45, 45, 47, 47, 66, 66, 74, 74, 81, 81, 84, 84, 87, 87, 102, 102, 105, 105, 106, 106, 110, 110, 111, 111, 118, 118, 127, 127, 130, 130, 138, 138, 149, 149, 153, 153, 164, 164, 168, 168, 172, 172, 186, 186, 194, 194, 203, 203, 209, 209, 214, 214, 219, 219, 222, 222, 248, 248, 254, 254, 258, 258, 288, 288, 326, 326, 338, 338, 355, 355, 360, 360, 366, 366, 378, 378, 393, 393, 400, 400, 405, 405, 407, 407, 486, 486, 495, 495, 505, 505, 517, 517, 678, 678, 690, 690, 695, 695, 705, 705, 716, 716, 744, 744, 760, 760, 771, 771, 794, 794, 804, 804, 817, 817, 820, 820], "q = (0, 0, 1/2)": [36, 36, 48, 48, 51, 51, 57, 57, 64, 64, 67, 67, 79, 79, 90, 90, 94, 94, 94, 94, 102, 102, 103, 103, 107, 107, 118, 118, 119, 119, 125, 125, 134, 134, 137, 137, 144, 144, 148, 148, 161, 161, 163, 163, 178, 178, 195, 195, 198, 198, 204, 204, 211, 211, 214, 214, 217, 217, 221, 221, 249, 249, 254, 254, 259, 259, 289, 289, 304, 304, 322, 322, 355, 355, 360, 360, 368, 368, 374, 374, 399, 399, 404, 404, 405, 405, 406, 406, 478, 478, 497, 497, 510, 510, 526, 526, 683, 683, 688, 688, 704, 704, 710, 710, 711, 711, 728, 728, 747, 747, 785, 785, 796, 796, 807, 807, 815, 815, 821, 821], "q = (1/2, 0, 1/2)": [43, 43, 43, 43, 45, 45, 51, 51, 71, 71, 73, 73, 79, 79, 87, 87, 93, 93, 95, 95, 97, 97, 102, 102, 109, 109, 119, 119, 121, 121, 125, 125, 128, 128, 136, 136, 145, 145, 154, 154, 161, 161, 162, 162, 176, 176, 194, 194, 198, 198, 203, 203, 211, 211, 216, 216, 216, 216, 220, 220, 249, 249, 254, 254, 263, 263, 281, 281, 313, 313, 315, 315, 355, 355, 360, 360, 370, 370, 372, 372, 400, 400, 404, 404, 405, 405, 405, 405, 478, 478, 497, 497, 511, 511, 526, 526, 683, 683, 688, 688, 706, 706, 710, 710, 711, 711, 724, 724, 749, 749, 785, 785, 797, 797, 807, 807, 813, 813, 822, 822], "q = (0, 1/2, 1/2)": [50, 50, 52, 52, 75, 75, 77, 77, 80, 80, 82, 82, 84, 84, 95, 95, 96, 96, 102, 102, 106, 106, 109, 109, 121, 121, 127, 127, 130, 130, 135, 135, 143, 143, 154, 154, 155, 155, 160, 160, 172, 172, 176, 176, 176, 176, 183, 183, 190, 190, 197, 197, 204, 204, 207, 207, 242, 242, 253, 253, 264, 264, 268, 268, 272, 272, 279, 279, 303, 303, 315, 315, 352, 352, 357, 357, 371, 371, 374, 374, 387, 387, 393, 393, 425, 425, 431, 431, 470, 470, 483, 483, 496, 496, 504, 504, 685, 685, 689, 689, 723, 723, 724, 724, 729, 729, 737, 737, 781, 781, 783, 783, 792, 792, 802, 802, 807, 807, 812, 812], "q = (1/2, 1/2, 1/2)": [50, 50, 52, 52, 76, 76, 77, 77, 81, 81, 81, 81, 89, 89, 89, 89, 98, 98, 98, 98, 108, 108, 109, 109, 120, 120, 121, 121, 136, 136, 137, 137, 150, 150, 150, 150, 155, 155, 155, 155, 173, 173, 173, 173, 180, 180, 181, 181, 193, 193, 195, 195, 206, 206, 207, 207, 245, 245, 246, 246, 269, 269, 270, 270, 273, 273, 275, 275, 305, 305, 311, 311, 355, 355, 355, 355, 372, 372, 373, 373, 390, 390, 391, 391, 427, 427, 429, 429, 475, 475, 476, 476, 501, 501, 501, 501, 686, 686, 688, 688, 723, 723, 724, 724, 731, 731, 734, 734, 781, 781, 782, 782, 797, 797, 798, 798, 807, 807, 811, 811], "q = (0, 1/2, 0)": [51, 51, 59, 59, 72, 72, 72, 72, 82, 82, 87, 87, 91, 91, 92, 92, 102, 102, 104, 104, 105, 105, 108, 108, 118, 118, 120, 120, 125, 125, 135, 135, 142, 142, 152, 152, 155, 155, 161, 161, 171, 171, 176, 176, 177, 177, 181, 181, 197, 197, 198, 198, 206, 206, 212, 212, 241, 241, 260, 260, 262, 262, 264, 264, 274, 274, 281, 281, 287, 287, 304, 304, 355, 355, 362, 362, 375, 375, 377, 377, 388, 388, 390, 390, 427, 427, 429, 429, 476, 476, 484, 484, 493, 493, 498, 498, 687, 687, 691, 691, 726, 726, 726, 726, 731, 731, 741, 741, 781, 781, 783, 783, 792, 792, 801, 801, 810, 810, 812, 812], "q = (1/2, 1/2, 0)": [55, 55, 55, 55, 72, 72, 72, 72, 84, 84, 84, 84, 90, 90, 90, 90, 104, 104, 104, 104, 109, 109, 109, 109, 118, 118, 118, 118, 127, 127, 127, 127, 151, 151, 151, 151, 156, 156, 156, 156, 174, 174, 174, 174, 179, 179, 179, 179, 199, 199, 199, 199, 209, 209, 209, 209, 247, 247, 247, 247, 264, 264, 264, 264, 280, 280, 280, 280, 296, 296, 296, 296, 359, 359, 359, 359, 376, 376, 376, 376, 390, 390, 390, 390, 428, 428, 428, 428, 480, 480, 480, 480, 496, 496, 496, 496, 689, 689, 689, 689, 726, 726, 726, 726, 736, 736, 736, 736, 782, 782, 782, 782, 796, 796, 796, 796, 811, 811, 811, 811]}, "dispersion_cm-1": {"(ζ, 0, 0)": {"ζ = 0": [0, 0, 0, 37, 47, 48, 57, 61, 62, 63, 69, 78, 79, 83, 86, 86, 90, "…", 806, 817, 818, 818, 820], "ζ = 1/4*": [14, 14, 23, 37, 41, 44, 54, 60, 64, 66, 70, 74, 80, 83, 84, "…", 806, 817, 818, 819, 820], "ζ = 1/2": [27, 27, 27, 27, 45, 45, 47, 47, 66, 66, 74, 74, 81, 81, 84, 84, 87, 87, 102, 102, 105, 105, 106, 106, 110, 110, 111, 111, 118, 118, "…", 771, 771, 794, 794, 804, 804, 817, 817, 820, 820]}, "(0, ζ, 0)": {"ζ = 0": [0, 0, 0, 37, 47, 48, 57, 61, 62, 63, 69, 78, 82, 85, 86, 90, 93, "…", 806, 807, 817, 818, 820], "ζ = 1/4*": [32, 39, 51, 54, 61, 62, 66, 73, 74, 77, 80, 80, 81, 90, 96, "…", 800, 804, 805, 815, 816, 816], "ζ = 1/2": [51, 51, 59, 59, 72, 72, 72, 72, 82, 82, 87, 87, 91, 91, 92, 92, 102, 102, 104, 104, 105, 105, 108, 108, 118, 118, 120, 120, 125, 125, "…", 783, 783, 792, 792, 801, 801, 810, 810, 812, 812]}, "(0, 0, ζ)": {"ζ = 0": [0, 0, 0, 37, 47, 48, 57, 61, 62, 63, 69, 79, 83, 83, 86, 86, 90, "…", 806, 814, 817, 818, 826], "ζ = 1/4*": [24, 27, 38, 38, 43, 52, 57, 60, 61, 64, 66, 74, 84, 85, 88, "…", 807, 814, 816, 819, 824], "ζ = 1/2": [36, 36, 48, 48, 51, 51, 57, 57, 64, 64, 67, 67, 79, 79, 90, 90, 94, 94, 94, 94, 102, 102, 103, 103, 107, 107, 118, 118, 119, 119, "…", 785, 785, 796, 796, 807, 807, 815, 815, 821, 821]}}, "density_of_states": {"bin_width_cm-1": 50, "percent_of_modes": [2, 13, 15, 11, 8, 7, 3, 9, 4, 4, 2, 0, 0, 4, 7, 5, 5]}, "mean_frequency_cm-1": 330, "mean_frequency_by_element_cm-1": {"Ba": 87, "Co": 201, "Se": 258, "O": 416}, "debye_temperature_of_the_mean_frequency_K": 633, "widest_gap_cm-1": 152, "branch_groups": [{"branches": 72, "range_cm-1": [0, 338], "kinetic_energy_percent": {"O": 43, "Se": 25, "Ba": 17, "Co": 16}}, {"branches": 8, "range_cm-1": [352, 380], "kinetic_energy_percent": {"O": 89}}, {"branches": 8, "range_cm-1": [387, 431], "kinetic_energy_percent": {"O": 89}}, {"branches": 8, "range_cm-1": [470, 526], "kinetic_energy_percent": {"O": 82, "Se": 16}}, {"branches": 24, "range_cm-1": [678, 826], "kinetic_energy_percent": {"O": 84, "Se": 16}}], "zero_point_energy_meV_per_atom": 61.4, "vibrational_free_energy_meV_per_atom": {"50 K": 61, "100 K": 58, "200 K": 45, "298 K": 24, "600 K": -77, "1000 K": -268}, "vibrational_entropy_J_per_K_mol_atoms": {"50 K": 2.6, "100 K": 7.8, "200 K": 17.0, "298 K": 24.2, "600 K": 39.3, "1000 K": 51.5}, "isochoric_heat_capacity_J_per_K_mol_atoms": {"50 K": 4.9, "100 K": 10.4, "200 K": 16.4, "298 K": 19.5, "600 K": 23.2, "1000 K": 24.2}, "isochoric_specific_heat_at_298_K_J_per_g_K": 0.434, "mean_on_site_force_constant_N_per_m": {"Ba": 75, "Co": 166, "Se": 565, "O": 218}, "rms_displacement_along_one_axis_at_298_K_Å": {"Ba": 0.107, "Co": 0.087, "Se": 0.088, "O": 0.117}, "rms_displacement_along_one_axis_at_0_K_Å": {"Ba": 0.041, "Co": 0.042, "Se": 0.039, "O": 0.064}, "rms_displacement_by_axis_at_298_K_Å": {"Ba": {"a": 0.097, "b": 0.099, "c": 0.124}, "Co": {"a": 0.086, "b": 0.083, "c": 0.094}, "Se": {"a": 0.087, "b": 0.084, "c": 0.094}, "O": {"a": 0.11, "b": 0.117, "c": 0.122}}}, "structure": {"cell": {"a": 15.088, "b": 5.497, "c": 7.28}, "sites": [["Ba", "4c", 0.1178, 0.25, 0.0759], ["Co", "4c", 0.3754, 0.25, 0.2066], ["Se", "4c", 0.0149, 0.25, 0.6285], ["Se", "4c", 0.2314, 0.25, 0.5323], ["O", "4c", 0.3429, 0.25, 0.4862], ["O", "4c", 0.4065, 0.25, 0.9281], ["O", "8d", 0.0242, 0.0117, 0.7791], ["O", "8d", 0.2262, 0.0094, 0.6789]], "relaxed_in": "r²SCAN+U (U = 2.3 eV on Co)", "starting_structure": "a calculated one from the Materials Project"}, "ground_state": {"method": "r²SCAN+U", "program": "dft", "energy_above_hull_meV_per_atom": 0, "magnetic_order": "antiferromagnetic"}, "notes_on_the_results": {"notes": ["The zone's boundary is listed only where a wave doubles the cell. The softest mode there has 34% of its kinetic energy on Ba, 33% on Se, 20% on O and 12% on Co, and moves the atoms mostly along c.", "The forces are those of its calculated antiferromagnetic order at 0 K.", "Its d or f orbitals are ordered, and how its modes split depends on which of their states the search found."]}, "run_times": {"this_property": ["r²SCAN+U single point, 271 runs (spin-polarised): from 44 s (40 atoms, 32 k-points) to 4.5 min (80 atoms, 16 k-points) on 16 vCPUs (AMD EPYC), summing to 12 h.", "PBEsol+U single point, 2 runs (40 atoms, 18 k-points, spin-polarised): 20 to 32 s each on 16 vCPUs (AMD EPYC).", "PBEsol+U search for the lowest filling of the orbitals (40 atoms, 6 k-points, spin-polarised, light settings): 15 min on 4 vCPUs (AMD EPYC).", "PBEsol+U relaxation, 2 runs (40 atoms, spin-polarised): 51 s (18 k-points, 9 steps) and 61 s (64 k-points, 2 steps) on 16 vCPUs (AMD EPYC).", "PBEsol+U single point with band energies, 2 runs (40 atoms, 64 k-points, spin-polarised): 64 s (bands at 15 k-points) and 82 s (bands at 57 k-points) on 16 vCPUs (AMD EPYC).", "PBEsol+U DFPT permittivity and Born charges with their ground state (40 atoms, 24 k-points, spin-polarised): 27 min on 16 vCPUs (AMD EPYC).", "phonopy, phonon spectrum and thermal properties from given force constants (40 atoms): 8 s on 4 vCPUs (AMD EPYC).", "phonopy, phonon density of states from given force constants (40 atoms): 3 s on 4 vCPUs (AMD EPYC).", "phonopy, phonon dispersion from given force constants (40 atoms): 2 s on 4 vCPUs (AMD EPYC).", "Together these used 204 vCPU-hours."]}}